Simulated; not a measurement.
{"material": "Ti on Ga₂AsSb(110)", "family": "semiconductors under one contact", "design": {"semiconductor": "Ga2AsSb", "face": "(110)", "contact": "Ti"}, "name": "Ti on Ga₂AsSb(110)", "semiconductor": "Ga2AsSb", "semiconductor_face": "(110)", "contact": "Ti", "contact_structure": "hcp", "contact_space_group": "P6_3/mmc", "spin": "none, so any magnetic order is left out", "terminating_element": null, "segregated_element": null, "method": "Periodic cells of alternating semiconductor and contact, each with two interfaces and its own orientation of the contact, which takes the strain. The learned potential PET-MAD chose each cell's endings and arrangement. Our DFT code then relaxed all but the semiconductor's middle in r²SCAN (PAW, 480 eV). A barrier joins r²SCAN's Fermi level to the bulk's HSE06 band edges through the electrostatic potential in that middle, with spin–orbit coupling in the valence edge. It and the interface energy are means of the cell's two interfaces. The interface energy is against the bulk semiconductor and the strained contact, whose strain energy is the learned potential's, at the chemical potentials given, which are in the middle of any range that is left free, and against the pure element for any added atoms. That with no reservoir has each cell at the potentials that favour it least, of those that the two crystals allow with the difference between the two mixed elements held as given. A relaxation has settled once its forces are under 0.12 eV/Å and the next step promises under 0.03 eV, or once they are under 0.35 eV/Å and two steps have gained under 0.03 eV.", "check_against_measurements": {"summary": "The calculated electron barriers were compared with 84 published values, for cleanly laid metals and a few silicides on 16 semiconductors, and their difference between two semiconductors under one contact was 0.42 eV off (root mean square), or 0.38 eV without two partly finished cases. Diamond, SiC, GaN and ZnO were then set aside, as their barriers had been 0.6 to 1.2 eV off in separate checks of changing the contact, and on the other eleven it was 0.30 eV off, against 0.58 eV for predicting none, with barriers that were 0.16 eV too low on average, and nearly 0.4 eV on ZnS, ZnTe and CdTe. The difference between two contacts on one III–V crystal was worse than predicting none, and so was that between two nitrides or other such compounds on Si or Ge. On Ge, counting a later comparison, six of the seven contacts that were calculated under 0.35 eV measure 0.49 to 0.60. The ordered alloys, InAs, GaSb, AlSb, AlP, BP, BAs, BeTe, CdSe, the polar faces of CdS, compound contacts on any of these but Si and Ge, hole barriers, interface energies and the effect of changing the face are unchecked.", "properties": {"electron barrier": {"bar": "missed, with an error in a change of 0.42 eV, against a bar of 0.40 and 1.50 for predicting no change, once two partly finished cases are counted", "least_change_taken_as_resolved": "0.45 eV"}}, "failed": {"a barrier's change between two contacts on one III–V crystal": "an error in a change of 0.22 eV, against a bar of 0.40 and 0.17 for predicting no change", "a barrier's change between two nitrides or other such compounds on Si or Ge": "an error in a change of 0.36 eV, against a bar of 0.40 and 0.26 for predicting no change"}}, "notes": ["arsenic's chemical potential is against its layers as r²SCAN relaxed them, which lie much further apart than in grey arsenic", "every interface is clean and at 0 K; the search lets the outer 3 to 4 Å of each crystal mix, which for a reactive metal can take up most or all of the contact, as that may be only 11 Å thick", "the search is short and can miss the lowest arrangement, and the barriers have no image lowering or band bending", "the k-mesh is shifted to leave out the zone's centre, so states at a band's very edge aren't sampled; a negative barrier means that the Fermi level lies in the band, and its size is rough", "VASP supplied the band edges' small steps from the k-mesh to the true extrema, and the spin–orbit shift", "the two mixed elements' chemical potentials differ as the energies of formation of GaAs and GaSb do, or as nearly as the contact allows", "Ga₂AsSb is an ordered crystal, which stands for the alloy with equal parts", "a parent compound's calculated gap is 0.2 to 0.4 eV too narrow, so this crystal's is probably narrower than the real alloy's"], "caution": "Some of these results are doubtful; see the notes after them.", "electron_barrier_eV": 0.09, "hole_barrier_eV": 0.32, "hse06_band_gap_eV": 0.41, "interface_energy_J_per_m2": -0.82, "interface_energy_with_no_reservoir_J_per_m2": -0.77, "values_are": "means over the cells", "cells_without_a_result": 0, "barrier_standard_error_eV": 0.14, "barrier_standard_error_is": "from the 0.14 eV by which such a contact's cells usually scatter", "chemical_potentials_against_the_elements_eV": {"Ga": -0.2, "As": -0.63, "Sb": -0.2, "Ti": 0.0}, "cells": [{"contact_face": "(10-11)", "contact_strains_percent": [5.2, 0.6], "area_angstrom2": 98.6, "formula": "As29Ga52Sb26Ti72", "electron_barrier_eV": 0.09, "hole_barrier_eV": 0.32, "interface_energy_J_per_m2": -0.82, "k_mesh": [4, 2, 1], "largest_force_eV_per_angstrom": 0.076, "relaxation_settled": true, "thickest_mixed_layer_angstrom": 4.6, "contact_atoms": 72, "contact_atoms_over_3.6_angstrom_from_the_semiconductors": 25, "structure_from_the_learned_potential": {"lattice_angstrom": [[4.176, 5.905, 0.0], [-12.527, 5.905, 0.0], [0.6, 2.854, 38.987]], "species": ["Ti", "Ti", "Ti", "Ti", "Ti", "Ti", "Ti", "Ti", "Ti", "Ti", "Ti", "Ti", "As", "As", "Sb", "As", "Ga", "Ga", "Ti", "As", "Ti", "Ti", "Ti", "Ti", "Ti", "Ti", "Ti", "As", "Ti", "Ga", "Sb", "Ti", "Sb", "Sb", "Ga", "Ga", "Ti", "Sb", "Ga", "Ti", "Ga", "Ga", "Ga", "Ga", "As", "Ga", "As", "As", "As", "Ga", "Ga", "Ga", "Ga", "Ga", "Sb", "Sb", "Sb", "Sb", "As", "Ga", "As", "Ga", "As", "Ga", "As", "Ga", "Ga", "Sb", "Ga", "Sb", "Ga", "Sb", "Ga", "Sb", "As", "Ga", "As", "Ga", "As", "Ga", "As", "Ga", "Ga", "Sb", "Ga", "Sb", "Ga", "Sb", "Ga", "Sb", "As", "Ga", "As", "Ga", "As", "Ga", "As", "Ga", "Ga", "Sb", "Ga", "Sb", "Ga", "Sb", "Ga", "Sb", "As", "As", "As", "Ga", "Ga", "As", "Ga", "Ga", "Ga", "Ga", "Sb", "Ga", "Sb", "Ga", "Sb", "Sb", "Ga", "Ti", "Sb", "Ti", "As", "Ga", "Ti", "Ti", "Ga", "Ti", "Ti", "Ti", "Ti", "Ti", "Ga", "Ti", "As", "Ti", "As", "As", "Ti", "Ti", "Ti", "Ti", "Ti", "Ti", "Ti", "Ti", "Ti", "Ti", "Ti", "Ti", "Ti", "Ti", "Ti", "Ti", "Ti", "Ti", "Ti", "Ti", "Ti", "Ti", "Ti", "Ti", "Ti", "Ti", "Ti", "Ti", "Ti", "Ti", "Ti", "Ti", "Ti", "Ti", "Ti", "Ti", "Ti"], "cartesian_positions_angstrom": [[2.29, 5.408, -18.086], [-2.445, 2.696, -17.549], [-3.839, 8.617, -17.28], [-8.789, 5.526, -17.18], [-9.861, 8.205, -17.337], [-2.995, 5.56, -17.207], [-7.032, 7.872, -17.109], [-7.199, 10.576, -16.998], [-0.952, 7.513, -16.854], [-5.784, 4.444, -16.807], [-0.054, 1.256, -16.865], [-0.068, 4.26, -16.907], [-4.982, 6.815, -15.97], [-3.845, 3.568, -15.46], [1.661, 6.488, -15.673], [-7.72, 4.169, -15.168], [-1.403, 5.677, -15.138], [-8.475, 7.389, -15.033], [-9.214, 10.162, -15.346], [1.163, 2.76, -15.19], [-6.067, 9.248, -14.692], [-11.111, 6.214, -14.542], [-2.966, 7.708, -14.462], [-1.436, 3.017, -14.533], [-6.225, 5.892, -13.915], [0.674, 4.769, -13.749], [-0.022, 7.604, -13.681], [-8.085, 10.296, -13.1], [2.719, 6.367, -13.117], [-8.914, 5.448, -13.321], [-1.856, 5.503, -12.587], [-7.762, 7.811, -12.485], [-5.662, 3.49, -12.298], [-4.933, 7.971, -12.387], [0.255, 2.545, -12.503], [-2.49, 2.607, -11.85], [-10.008, 9.894, -11.505], [-10.28, 7.152, -11.276], [0.734, 5.997, -11.4], [-6.325, 10.27, -11.286], [-7.435, 5.592, -11.129], [-3.411, 6.563, -10.535], [-7.005, 8.111, -9.877], [-2.254, 8.809, -9.68], [-8.365, 10.37, -9.431], [-2.067, 3.29, -9.541], [0.127, 4.614, -9.365], [-4.21, 4.552, -9.261], [-4.354, 10.145, -9.381], [-10.46, 8.919, -9.118], [-8.414, 11.689, -7.316], [-8.299, 5.689, -7.343], [0.084, 5.911, -7.243], [-4.156, 5.847, -7.222], [-2.028, 1.616, -7.429], [-6.291, 7.372, -7.401], [-2.046, 7.431, -7.352], [-10.422, 7.246, -7.195], [-8.351, 4.429, -5.22], [-6.264, 8.96, -5.22], [-4.176, 4.429, -5.22], [-6.264, 3.055, -5.22], [-8.351, 10.334, -5.22], [2.088, 3.055, -5.22], [0.0, 4.429, -5.22], [-2.088, 3.055, -5.22], [-8.351, 5.803, -3.132], [-6.264, 7.381, -3.132], [-4.176, 5.803, -3.132], [-2.088, 7.381, -3.132], [-8.351, 11.708, -3.132], [-10.439, 7.381, -3.132], [0.0, 5.803, -3.132], [-2.088, 1.476, -3.132], [-8.351, 4.429, -1.044], [-6.264, 8.96, -1.044], [-4.176, 4.429, -1.044], [-6.264, 3.055, -1.044], [-8.351, 10.334, -1.044], [2.088, 3.055, -1.044], [0.0, 4.429, -1.044], [-2.088, 3.055, -1.044], [-8.351, 5.803, 1.044], [-6.264, 7.381, 1.044], [-4.176, 5.803, 1.044], [-2.088, 7.381, 1.044], [-8.351, 11.708, 1.044], [-10.439, 7.381, 1.044], [0.0, 5.803, 1.044], [-2.088, 1.476, 1.044], [-8.351, 4.429, 3.132], [-6.264, 8.96, 3.132], [-4.176, 4.429, 3.132], [-6.264, 3.055, 3.132], [-8.351, 10.334, 3.132], [2.088, 3.055, 3.132], [0.0, 4.429, 3.132], [-2.088, 3.055, 3.132], [-8.351, 5.803, 5.22], [-6.264, 7.381, 5.22], [-4.176, 5.803, 5.22], [-2.088, 7.381, 5.22], [-8.351, 11.708, 5.22], [-10.439, 7.381, 5.22], [0.0, 5.803, 5.22], [-2.088, 1.476, 5.22], [-4.189, 10.063, 6.947], [-8.345, 10.262, 7.196], [-0.019, 4.469, 7.263], [2.029, 3.146, 7.176], [-2.109, 3.078, 7.311], [-4.162, 4.45, 7.421], [-2.014, 8.898, 7.441], [-6.285, 8.724, 7.63], [-8.903, 5.263, 8.94], [3.963, 5.906, 9.019], [-10.46, 7.571, 9.38], [0.593, 5.479, 9.43], [-2.36, 1.905, 9.67], [-3.967, 4.395, 10.002], [-2.672, 8.439, 10.106], [-6.715, 6.009, 10.333], [-5.333, 8.825, 10.25], [-8.008, 8.274, 10.583], [-1.629, 5.78, 10.84], [-0.13, 1.268, 11.218], [-7.819, 10.626, 11.273], [0.615, 3.889, 11.325], [-9.573, 5.449, 11.385], [-5.638, 4.347, 12.074], [-10.186, 7.874, 12.242], [-2.241, 3.403, 12.328], [-9.556, 10.234, 12.996], [-2.687, 7.404, 12.921], [-7.883, 6.696, 12.998], [-6.459, 9.053, 13.036], [-3.902, 9.818, 13.02], [0.058, 5.894, 13.27], [-1.444, 1.0, 13.417], [-11.406, 5.945, 13.545], [-4.573, 2.708, 13.578], [-5.334, 6.516, 13.523], [0.34, 2.998, 13.706], [-3.516, 5.095, 14.739], [-9.825, 7.994, 15.042], [-9.244, 5.05, 15.072], [-2.674, 2.294, 15.247], [-4.197, 8.155, 15.236], [1.933, 5.022, 15.264], [-6.364, 4.287, 15.031], [-7.793, 9.911, 15.505], [-1.538, 7.167, 15.496], [-7.013, 7.146, 15.579], [-0.89, 4.425, 15.541], [-0.112, 1.052, 15.764], [1.072, 3.171, 17.209], [0.461, 6.313, 17.228], [-4.46, 3.372, 17.136], [-5.037, 6.163, 17.246], [-5.764, 9.078, 17.413], [-10.621, 6.086, 17.296], [-1.647, 2.271, 17.937], [-2.409, 5.331, 17.542], [-3.018, 8.369, 17.739], [-7.837, 5.217, 17.568], [-8.642, 8.182, 17.646], [3.159, 5.135, 17.774], [-0.472, 4.424, 19.334], [-1.004, 7.416, 19.474], [-5.99, 4.418, 19.593], [-6.596, 7.327, 19.541], [-7.447, 10.093, 19.485], [0.441, 1.012, 19.543], [-3.332, 3.627, 19.69], [-3.862, 6.535, 19.806], [-4.576, 9.362, 20.143], [-9.331, 6.332, 19.83], [-10.292, 9.122, 19.81], [1.546, 6.17, 19.761]]}, "structure_relaxed_in_r2scan": {"lattice_angstrom": [[4.176, 5.905, 0.0], [-12.527, 5.905, 0.0], [0.572, 2.867, 38.972]], "species": ["Ti", "Ti", "Ti", "Ti", "Ti", "Ti", "Ti", "Ti", "Ti", "Ti", "Ti", "Ti", "As", "As", "Sb", "As", "Ga", "Ga", "Ti", "As", "Ti", "Ti", "Ti", "Ti", "Ti", "Ti", "Ti", "As", "Ti", "Ga", "Sb", "Ti", "Sb", "Sb", "Ga", "Ga", "Ti", "Sb", "Ga", "Ti", "Ga", "Ga", "Ga", "Ga", "As", "Ga", "As", "As", "As", "Ga", "Ga", "Ga", "Ga", "Ga", "Sb", "Sb", "Sb", "Sb", "As", "Ga", "As", "Ga", "As", "Ga", "As", "Ga", "Ga", "Sb", "Ga", "Sb", "Ga", "Sb", "Ga", "Sb", "As", "Ga", "As", "Ga", "As", "Ga", "As", "Ga", "Ga", "Sb", "Ga", "Sb", "Ga", "Sb", "Ga", "Sb", "As", "Ga", "As", "Ga", "As", "Ga", "As", "Ga", "Ga", "Sb", "Ga", "Sb", "Ga", "Sb", "Ga", "Sb", "As", "As", "As", "Ga", "Ga", "As", "Ga", "Ga", "Ga", "Ga", "Sb", "Ga", "Sb", "Ga", "Sb", "Sb", "Ga", "Ti", "Sb", "Ti", "As", "Ga", "Ti", "Ti", "Ga", "Ti", "Ti", "Ti", "Ti", "Ti", "Ga", "Ti", "As", "Ti", "As", "As", "Ti", "Ti", "Ti", "Ti", "Ti", "Ti", "Ti", "Ti", "Ti", "Ti", "Ti", "Ti", "Ti", "Ti", "Ti", "Ti", "Ti", "Ti", "Ti", "Ti", "Ti", "Ti", "Ti", "Ti", "Ti", "Ti", "Ti", "Ti", "Ti", "Ti", "Ti", "Ti", "Ti", "Ti", "Ti", "Ti", "Ti"], "cartesian_positions_angstrom": [[2.304, 5.481, -18.083], [-2.428, 2.713, -17.495], [-3.884, 8.62, -17.266], [-8.685, 5.531, -17.231], [-9.834, 8.119, -17.282], [-2.97, 5.577, -17.252], [-6.987, 7.919, -17.102], [-7.099, 10.619, -16.951], [-0.926, 7.48, -16.885], [-5.805, 4.438, -16.824], [-0.05, 1.201, -16.793], [-0.094, 4.262, -16.896], [-4.959, 6.78, -15.909], [-3.887, 3.593, -15.448], [1.644, 6.467, -15.648], [-7.706, 4.184, -15.134], [-1.445, 5.677, -15.123], [-8.419, 7.406, -15.0], [-9.209, 10.164, -15.4], [1.164, 2.793, -15.205], [-6.053, 9.256, -14.664], [-11.125, 6.247, -14.441], [-2.966, 7.709, -14.457], [-1.473, 3.005, -14.509], [-6.222, 5.886, -13.868], [0.662, 4.773, -13.719], [-0.019, 7.602, -13.685], [-8.097, 10.259, -13.134], [2.753, 6.344, -13.116], [-8.891, 5.47, -13.292], [-1.854, 5.445, -12.568], [-7.78, 7.812, -12.41], [-5.731, 3.44, -12.315], [-4.927, 7.993, -12.368], [0.285, 2.505, -12.552], [-2.415, 2.59, -11.842], [-9.98, 9.882, -11.504], [-10.313, 7.141, -11.237], [0.797, 6.0, -11.366], [-6.335, 10.256, -11.307], [-7.461, 5.636, -11.056], [-3.437, 6.507, -10.542], [-6.931, 8.166, -9.815], [-2.26, 8.767, -9.692], [-8.404, 10.356, -9.418], [-2.066, 3.304, -9.55], [0.116, 4.63, -9.351], [-4.24, 4.508, -9.25], [-4.359, 10.115, -9.389], [-10.484, 8.941, -9.077], [-8.438, 11.692, -7.311], [-8.307, 5.666, -7.354], [0.095, 5.912, -7.227], [-4.148, 5.836, -7.229], [-2.035, 1.63, -7.431], [-6.294, 7.355, -7.379], [-2.041, 7.426, -7.352], [-10.429, 7.23, -7.193], [-8.351, 4.429, -5.22], [-6.264, 8.96, -5.22], [-4.176, 4.429, -5.22], [-6.264, 3.055, -5.22], [-8.351, 10.334, -5.22], [2.088, 3.055, -5.22], [0.0, 4.429, -5.22], [-2.088, 3.055, -5.22], [-8.351, 5.803, -3.132], [-6.264, 7.381, -3.132], [-4.176, 5.803, -3.132], [-2.088, 7.381, -3.132], [-8.351, 11.708, -3.132], [-10.439, 7.381, -3.132], [0.0, 5.803, -3.132], [-2.088, 1.476, -3.132], [-8.351, 4.429, -1.044], [-6.264, 8.96, -1.044], [-4.176, 4.429, -1.044], [-6.264, 3.055, -1.044], [-8.351, 10.334, -1.044], [2.088, 3.055, -1.044], [0.0, 4.429, -1.044], [-2.088, 3.055, -1.044], [-8.351, 5.803, 1.044], [-6.264, 7.381, 1.044], [-4.176, 5.803, 1.044], [-2.088, 7.381, 1.044], [-8.351, 11.708, 1.044], [-10.439, 7.381, 1.044], [0.0, 5.803, 1.044], [-2.088, 1.476, 1.044], [-8.351, 4.429, 3.132], [-6.264, 8.96, 3.132], [-4.176, 4.429, 3.132], [-6.264, 3.055, 3.132], [-8.351, 10.334, 3.132], [2.088, 3.055, 3.132], [0.0, 4.429, 3.132], [-2.088, 3.055, 3.132], [-8.351, 5.803, 5.22], [-6.264, 7.381, 5.22], [-4.176, 5.803, 5.22], [-2.088, 7.381, 5.22], [-8.351, 11.708, 5.22], [-10.439, 7.381, 5.22], [0.0, 5.803, 5.22], [-2.088, 1.476, 5.22], [-4.2, 10.049, 6.933], [-8.334, 10.245, 7.174], [-0.026, 4.47, 7.262], [2.03, 3.148, 7.181], [-2.117, 3.076, 7.303], [-4.157, 4.465, 7.421], [-2.019, 8.915, 7.431], [-6.285, 8.683, 7.632], [-8.87, 5.291, 8.928], [3.969, 5.886, 9.001], [-10.478, 7.579, 9.397], [0.54, 5.517, 9.434], [-2.378, 1.93, 9.669], [-3.98, 4.363, 10.019], [-2.698, 8.453, 10.147], [-6.673, 5.987, 10.387], [-5.386, 8.81, 10.203], [-7.997, 8.231, 10.631], [-1.675, 5.779, 10.916], [-0.158, 1.253, 11.188], [-7.861, 10.607, 11.271], [0.613, 3.851, 11.252], [-9.638, 5.414, 11.344], [-5.557, 4.347, 12.125], [-10.165, 7.837, 12.268], [-2.334, 3.379, 12.303], [-9.63, 10.238, 12.948], [-2.674, 7.433, 12.961], [-7.851, 6.664, 12.989], [-6.457, 9.051, 13.076], [-3.894, 9.828, 13.009], [0.05, 5.886, 13.278], [-1.507, 0.996, 13.39], [-11.453, 5.915, 13.522], [-4.563, 2.718, 13.672], [-5.298, 6.539, 13.54], [0.294, 2.944, 13.63], [-3.498, 5.095, 14.788], [-9.87, 8.016, 15.024], [-9.251, 5.088, 15.07], [-2.638, 2.258, 15.298], [-4.18, 8.203, 15.307], [1.939, 4.989, 15.233], [-6.392, 4.313, 15.033], [-7.803, 9.925, 15.514], [-1.527, 7.107, 15.526], [-7.023, 7.168, 15.574], [-0.882, 4.389, 15.541], [-0.094, 1.04, 15.755], [1.086, 3.148, 17.227], [0.538, 6.333, 17.244], [-4.42, 3.381, 17.113], [-5.035, 6.185, 17.264], [-5.755, 9.077, 17.436], [-10.639, 6.062, 17.308], [-1.66, 2.33, 17.982], [-2.396, 5.364, 17.543], [-3.007, 8.345, 17.789], [-7.842, 5.224, 17.569], [-8.648, 8.191, 17.628], [3.165, 5.129, 17.734], [-0.379, 4.479, 19.41], [-0.958, 7.389, 19.484], [-6.004, 4.456, 19.581], [-6.633, 7.301, 19.505], [-7.439, 10.109, 19.478], [0.433, 1.027, 19.577], [-3.359, 3.689, 19.679], [-3.84, 6.553, 19.803], [-4.605, 9.372, 20.13], [-9.345, 6.337, 19.803], [-10.251, 9.124, 19.792], [1.639, 6.248, 19.773]]}}], "notes_on_the_results": {"notes": ["at electron barriers under 0.19 eV the Fermi level is inside r²SCAN's own conduction band, whose electrons may hold the barrier up", "in its cell the two crystals have mixed, so the interface isn't abrupt: the barrier there is that of the mixed layer found, and not of the contact's own crystal and face, and the interface energy includes the heat of that reaction, as far as this thin cell and short search let it go"]}, "run_times": ["structure search with the learned potential PET-MAD, 2 runs (151 to 179 atoms): 496 to 688 s each on 16 vCPUs (Intel Xeon).", "r²SCAN relaxation in our DFT code (179 atoms): 364 s on 60 vCPUs (AMD EPYC).", "r²SCAN single point in our DFT code (179 atoms): 697 s on 60 vCPUs (Intel Xeon)."]}